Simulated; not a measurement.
{"formula": "SrIn2", "space_group": "Imma", "property": "optical response and colour of a metal", "method": {"name": "r²SCAN", "program": "dft", "known_error": "In our tests on 21 metals, its reflectance near 633 nm missed the measured one by 4 percentage points in the median, but by 19 to 28 in copper, TiN and AuAl₂, and in an earlier test by 38 in VN."}, "notes": ["The spectrum is that of independent particles, without local fields or spin–orbit coupling. The free electrons' damping isn't calculated, but taken as 0.1 eV. The transitions between bands are smeared by 0.1 eV, and their lifetimes, which would smooth peaks and dips, are left out.", "A reflectance is a flat surface's at normal incidence, and the colour is that of its mirror reflection in daylight. They and ε are means over polarisations. The film is free-standing and has that mean ε, and the sunlight is AM1.5G. The sphere is far smaller than the wavelength, and a value for a range is a mean over photon energy.", "The lowest plasmon is taken as the first energy at which ε₁ rises through zero with an ε₂ under 2, or under 5 if that zero is sharp. The strongest peak of energy loss can lie far higher. Over 8 eV ε₁ often grazes zero, so the plasmon can be many eV wide, and another zero could have counted. Its energy hasn't been tested against measurement."], "caution": "The crystal's structure or ground state is in some doubt; see the notes after the results.", "structure": {"cell": {"a": 5.126, "b": 8.175, "c": 8.56}, "sites": [["Sr", "4e", 0, 0.25, 0.0418], ["In", "8h", 0, 0.0609, 0.6617]], "relaxed_in": "r²SCAN", "starting_structure": "a calculated one from the Alexandria database"}, "values": {"unscreened_plasma_energy_of_free_electrons_eV": 2.93, "least_unscreened_plasma_energy_over_polarisations_eV": 2.37, "polarisation_of_plasmon_and_onset": "along a", "lowest_plasmon_eV": 10.94, "interband_onset_eV": null, "reflectance_percent": {"450 nm": 63, "550 nm": 63, "633 nm": 59, "650 nm": 59}, "permittivity_at_633_nm": {"ε1": 5.0, "ε2": 32}, "interband_ε2": {"0.5 eV": 29, "0.75 eV": 30, "1 eV": 29, "1.25 eV": 26, "1.5 eV": 25, "2 eV": 33, "3 eV": 14, "5 eV": 3.4}, "colour_CIELAB": {"L*": 83, "a*": -1, "b*": -1, "C*": 2}, "sunlight_absorbed_by_an_opaque_piece_percent": 41, "daylight_through_a_10_nm_film_percent": 14, "width_of_hyperbolic_range_eV": 0.0, "absorption_of_a_small_sphere_in_water_um2_per_um3": {"400 to 700 nm": 11, "700 to 1350 nm": 4.0}, "mean_interband_ε2_from_800_to_2500_nm": 28}, "ground_state": {"method": "r²SCAN", "program": "dft", "energy_above_hull_meV_per_atom": 25, "magnetic_order": "none"}, "notes_on_the_results": {"notes": ["The free electrons' plasma energy is 2.93 eV (3.5 along a, 2.4 along b and 2.8 along c). The plasmon is given for light polarised along a, where the crystal conducts best. That polarisation's ε₁ first rises through zero at 0.64 eV, but with an ε₂ of 46 that is too damped to count as a plasmon. The lowest zero that is sharp, or has little loss, is the plasmon at 10.94 eV.", "Up to 8 eV, the mean ε₂ of the transitions between bands has local peaks of 32 at 0.8 eV and 33 at 2.0 eV. For light polarised along a, the ε₂ of the transitions between bands is already over 1 at 0.3 eV, the lowest energy that is looked at, so no onset is given. A clear window, in which it stays under 1 just above the plasmon, is looked for only where the plasmon lies under 5 eV.", "At 633 nm, depending on the polarisation, it reflects 58% along a, 60% along b and 60% along c, a contrast of 2 points.", "The absorption of a small sphere of it in water has no strong, clear peak between 0.5 and 5 eV, but rises to 155 μm² per μm³ by 5 eV. The sphere's plasmon needs ε₁ near −3.5 and a small ε₂.", "From 0.39 eV to 0.64 eV, ε₁ is negative for one polarisation and positive for another, and that is the widest of several such stretches. But to count as hyperbolic it has to be larger in size than ε₂ in both, and no such range is 0.05 eV wide. Within that stretch it comes nearest at 0.43 eV, where ε is −13 + 56i along a, 1.9 + 20i along b and 7.5 + 34i along c.", "The remaining notes are on the crystal's structure and ground state.", "The crystal lies 25 meV per atom above another structure of this formula, one from the Materials Project in space group P6_3/mmc."]}, "run_times": {"this_property": ["r²SCAN single point with independent-particle optics (6 atoms, 360 k-points, 96 bands, k·p interpolation between the k-points): 67 s on 4 vCPUs (Intel Xeon)."]}}